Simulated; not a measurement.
{"formula": "LaCrO4(OH)", "space_group": "P2_1/c", "property": "orbital make-up of the electronic states", "method": {"name": "r²SCAN, with Löwdin's projections of the states", "program": "our DFT code", "known_error": "In our tests on 61 crystals, our DFT code and VASP agreed within 0.05 eV on a centre and 1 point on a share nine times in ten, but another choice of orbitals often changes a share by 10 to 60% of itself, and typically moves a centre by 0.1 eV, or by 0.3 for an early metal's d and 0.7 for a metal's p."}, "notes": ["Our DFT code projects the states on free atoms' orbitals, made orthogonal by Löwdin's method, and our own script averages over energy, so counts and shares are approximate.", "A shell's centre is the mean energy of the middle 80% of its filled states, over all its element's atoms, and its marks are the means around their 10% and 90% points. Its count includes its share of the bonds, so a formally empty shell has one too.", "What a shell has below the lowest energy that is counted, as in the 2s bands of N, O and F, is left out, so its count can be short.", "Energies are from the valence-band top, and states are counted down to −12 eV. A shell may have gaps between its marks, so its centre is a mean and needn't be a level. Weight in a distant band can pull a mark far out, and the centre too.", "The shares of the highest filled and the lowest empty state are means over any states that are degenerate with them. Those within 0.3 eV can differ, since a flatter band nearby can outweigh that state.", "The rest of the states lies in shells that aren't named, such as most elements' outer s, or in no orbital, as between the atoms. Most metals' empty p shells aren't projected on, so their neighbours' counts and shares take in part of that weight.", "The d shell of La is wide enough to take in part of the neighbours' states, so its weight in the filled states can be too high.", "The f shell of La is empty in the free atom, so its count is mixed in from other states, and its weight in the filled states depends much on the projection.", "The remaining notes are on the crystal's structure and ground state.", "In a chromate or an alkali metal's vanadate, the gap in r²SCAN can be too wide, as four were by 15 to 23% in our tests."], "values": {"filled_shells": {"La 5d": {"electrons_per_atom": 1.0, "centre_eV": -2.64, "lower_mark_eV": -4.6, "upper_mark_eV": -0.7}, "La 4f": {"electrons_per_atom": 0.2, "centre_eV": -1.74, "lower_mark_eV": -4.0, "upper_mark_eV": -0.5}, "Cr 3d": {"electrons_per_atom": 3.9, "centre_eV": -3.74, "lower_mark_eV": -4.3, "upper_mark_eV": -2.9}, "O 2p": {"electrons_per_atom": 4.7, "centre_eV": -2.06, "lower_mark_eV": -4.2, "upper_mark_eV": -0.4}, "H 1s": {"electrons_per_atom": 0.3, "centre_eV": -4.56, "lower_mark_eV": -4.9, "upper_mark_eV": -3.1}}, "shares_within_0.3_eV_of_the_valence_band_top_percent": {"O 2p": 95, "La 5d": 1, "Cr 3d": 1, "La 4f": 1, "the rest": 3}, "shares_within_0.3_eV_of_the_conduction_band_bottom_percent": {"Cr 3d": 53, "O 2p": 35, "La 5d": 4, "La 4f": 2, "the rest": 5}, "shares_of_the_highest_filled_state_percent": {"O 2p": 95, "Cr 3d": 1, "La 5d": 1, "the rest": 3}, "shares_of_the_lowest_empty_state_percent": {"Cr 3d": 54, "O 2p": 31, "La 5d": 9, "La 4f": 1, "the rest": 6}}, "structure": {"cell": {"a": 4.729, "b": 13.181, "c": 7.228, "beta": 111.58}, "sites": [["La", "4e", 0.1664, 0.058, 0.2999], ["Cr", "4e", 0.4092, 0.1478, 0.8823], ["O", "4e", 0.1834, 0.0692, 0.9482], ["O", "4e", 0.2302, 0.5812, 0.0515], ["O", "4e", 0.2505, 0.2417, 0.3198], ["O", "4e", 0.2752, 0.6615, 0.4319], ["O", "4e", 0.472, 0.0962, 0.6943], ["H", "4e", 0.2176, 0.6486, -0.0043]], "relaxed_in": "r²SCAN", "starting_structure": "a measured one from the Crystallography Open Database"}, "ground_state": {"method": "r²SCAN", "program": "our DFT code", "energy_above_hull_meV_per_atom": 0, "magnetic_order": "none"}, "run_times": {"this_property": ["Our DFT code, r²SCAN single point with density of states (32 atoms, 72 k-points, 540-point k-mesh for the density of states): 85 s on 16 vCPUs (AMD EPYC)."]}}